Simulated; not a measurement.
{"formula": "RbLaPo2", "space_group": "R-3m", "property": "effective masses", "method": {"name": "r²SCAN+rVV10 without spin–orbit coupling or phonons, as the bare bands' conductivity masses, averaged over each edge's carriers at 300 K", "program": "The DFT code and BoltzTraP2 26.3.1", "known_error": "Without spin–orbit coupling, masses in compounds of Tl, Pb, Bi, Po or At can be far off, and in our tests on two lead chalcogenides were about four times the measured ones or more."}, "notes": ["A carrier's mass is the harmonic mean over directions.", "The distance to the next band is the least at one k-point, among the states within 0.1 eV of the edge.", "Spin–orbit coupling on its heavy atoms can change the masses markedly.", "Spin–orbit coupling splits a degenerate valence top, and can make the holes' density-of-states mass lighter.", "Coordinates of k are in the reciprocal axes of the conventional cell.", "The remaining notes are on the crystal's structure and ground state.", "Nearly all the compounds of Po from which the hull is built are copies of like elements' compounds, so a missing competing phase is likelier than usual.", "Without spin–orbit coupling, the gap in r²SCAN+rVV10 of a compound of Pb, Bi or Po can be far wider than the real one, as it is in PbTe and Bi₂Te₃.", "With spin–orbit coupling a gap in r²SCAN+rVV10 is usually too narrow, so it needn't be nearer the real one than the gap without."], "structure": {"cell": {"a": 4.798, "c": 25.787}, "sites": [["Rb", "3a", 0, 0, 0], ["La", "3b", 0, 0, 0.5], ["Po", "6c", 0, 0, 0.2375]], "relaxed_in": "r²SCAN+rVV10", "starting_structure": "a guess, made by putting other elements into another crystal's structure, with its cell estimated from like compounds, by learned potentials and a fit to DFT's volumes"}, "values": {"electron_mass_mₑ": 0.58, "electron_masses_by_direction_mₑ": {"in the ab plane": 0.54, "along c": 0.71}, "electron_density_of_states_mass_mₑ": 1.5, "effective_density_of_conduction_states_at_300_K_per_cm3": 4.5e+19, "conduction_bottom_at": "zone-boundary point k = (0, 0.5, 1)", "distance_to_the_next_conduction_band_eV": 0.79, "hole_mass_mₑ": 0.68, "hole_masses_by_direction_mₑ": {"in the ab plane": 0.5, "along c": 2.3}, "hole_density_of_states_mass_mₑ": 1.3, "effective_density_of_valence_states_at_300_K_per_cm3": 3.5e+19, "valence_top_at": "Γ", "distance_to_the_next_valence_band_eV": 0.0}, "ground_state": {"method": "r²SCAN+rVV10", "program": "dft", "energy_above_hull_meV_per_atom": 0, "magnetic_order": "none"}, "notes_on_the_results": {"notes": ["Two bands meet at the valence top, to within 5 meV."]}, "run_times": {"this_property": ["r²SCAN+rVV10 single point with band energies, 3 runs (4 atoms, 50 k-points): from 18 s (bands at 48 k-points) to 37 s (bands at 210 k-points) on 4 vCPUs (Intel Xeon), summing to 80 s.", "r²SCAN+rVV10 single point with band energies, 3 runs (4 atoms, 50 k-points): from 10 s (bands at 250 k-points) to 20 s (bands at 320 k-points) on 16 vCPUs (Intel Xeon), summing to 49 s.", "BoltzTraP2, band interpolation and Boltzmann transport (4 atoms, 4 bands, 695 irreducible k-points): 42 s on 4 vCPUs (AMD EPYC).", "Together these used 21 vCPU-minutes."]}}